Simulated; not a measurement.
{"formula": "SrCa2ZnO4", "space_group": "Cmcm", "property": "refractive index and optical absorption", "method": {"name": "r²SCAN by independent particles, moved to HSE06's gap, without excitons, local fields, phonons or spin–orbit coupling", "program": "dft", "known_error": "In our tests on 54 crystals with direct gaps over 1.2 eV, it missed the refractive index measured below the gap by 3% on average, while Abbe numbers were about a quarter too high, and absorption near the edge was often only half the measured."}, "notes": ["The remaining notes are on the crystal's structure and ground state.", "The gap in r²SCAN is typically 20 to 30% too narrow, by our tests."], "values": {"refractive_index_at_long_wavelengths": 1.85, "electronic_permittivity": 3.43, "refractive_index_at_589_nm": 1.89, "refractive_index_at_589_nm_by_polarisation": {"along a": 1.9, "along b": 1.89, "along c": 1.87}, "birefringence_at_long_wavelengths": 0.03, "birefringence_at_589_nm": 0.032, "abbe_number": 37, "onset_of_direct_absorption_at_1_per_μm_eV": 4.66, "onset_above_band_gap_eV": 0.03, "onset_of_direct_absorption_at_10_per_μm_eV": 5.58, "direct_absorption_at_589_nm_per_μm": 0, "efficiency_of_an_ideal_solar_cell_0.5_μm_thick_by_direct_absorption_percent": 0.0}, "structure": {"cell": {"a": 3.381, "b": 11.418, "c": 11.669}, "sites": [["Sr", "4c", 0, 0.1123, 0.25], ["Ca", "8f", 0, 0.3701, 0.0433], ["Zn", "4c", 0, 0.8446, 0.25], ["O", "4a", 0, 0, 0], ["O", "4c", 0, 0.4393, 0.25], ["O", "8f", 0, 0.2638, 0.6225]], "relaxed_in": "r²SCAN", "starting_structure": "a calculated one from the Alexandria database"}, "ground_state": {"method": "r²SCAN", "program": "dft", "energy_above_hull_meV_per_atom": 38, "magnetic_order": "none"}, "notes_on_the_results": {"notes": ["Every transition is moved up by 0.98 eV, which makes the least direct gap 4.63 eV, as in HSE06. That is also its band gap.", "The transition across r²SCAN's least direct gap, at Γ, is allowed: its Kane energy 2|p|²/m is 3.72 eV, as a mean over polarisations (5.5 along a, 0.00 along b and 5.6 along c). That is summed over the 2 transitions within about 0.03 eV of the lowest. Another strong transition lies only 0.13 eV higher, and isn't counted.", "Some polarisation reaches 1 per μm at 4.64 eV, and at 4.77 eV all of them do, a spread of 0.13 eV. By axis, it is first reached at 4.66 eV along a, 4.77 eV along b and 4.64 eV along c.", "Up to 12 eV, the mean ε₂, smoothed, has peaks of 4.5 at 9.0 eV and 4.0 at 10.9 eV.", "The onsets share the error of HSE06's gap. In our tests on crystals other than halides to which it gave 4 to 6 eV, HSE06 missed 14 measured band gaps by 0.4 eV on average, nearly always too narrow, and 28 edges of absorption by as much, either way."]}, "run_times": {"this_property": ["HSE06 single point with band energies (16 atoms, 24 k-points, bands at 5 k-points): 15 s on 16 vCPUs (AMD EPYC).", "r²SCAN single point with independent-particle optics, 2 runs (16 atoms, 80 k-points): 27 s (1 k-point for the optics, 59 empty bands) and 6.0 min (79 empty bands) on 4 vCPUs (AMD EPYC).", "Together these used 30 vCPU-minutes."]}}